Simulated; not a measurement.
{"formula": "TbGa3", "space_group": "P6_3/mmc", "property": "Raman spectrum", "method": {"name": "harmonic modes at Γ, from force constants by perturbation theory in r²SCAN", "program": "Our DFT code, with our own scripts for the modes and their symmetries", "known_error": "In our tests on 8 metals, half of 23 measured Raman lines were met within 2.1%, but three were 13 to 15% off."}, "notes": ["The lines' areas aren't calculated.", "The k-points can move a metal's low modes far: in our tests a denser mesh raised one by half in one metal, and made a large imaginary one real in another.", "Our tests of these vibrations against measurement had no crystal with a partly filled 4f shell in the core.", "The remaining notes are on the crystal's structure and ground state.", "Tb is calculated as trivalent, with its 4f electrons held in the core, so their moment and levels are left out. Its PAW file is pslibrary's, regenerated with an added f projector that was set by agreement with VASP."], "caution": "Some of these results are doubtful; see the notes after them.", "structure": {"cell": {"a": 6.286, "c": 4.478}, "sites": [["Tb", "2c", "1/3", "2/3", 0.25], ["Ga", "6h", 0.8552, 0.7104, 0.25]], "relaxed_in": "r²SCAN", "starting_structure": "a calculated one from the Materials Project"}, "values": {"lines_allowed_by_symmetry": 5, "strongest_line_cm-1": null, "strongest_line_percent_of_area": null, "strongest_line_efficiency_1e-9_per_cm_per_sr": null, "total_efficiency_1e-9_per_cm_per_sr": null, "lines": [{"frequency_cm-1": 83, "symmetry": "E2g", "kinetic_energy_and_motion": "Tb 64%, Ga 36%"}, {"frequency_cm-1": 116, "symmetry": "E2g", "kinetic_energy_and_motion": "Ga 81%, Tb 19%"}, {"frequency_cm-1": 124, "symmetry": "E1g", "kinetic_energy_and_motion": "Ga 100%"}, {"frequency_cm-1": 178, "symmetry": "E2g", "kinetic_energy_and_motion": "Ga 83%, Tb 17%"}, {"frequency_cm-1": 186, "symmetry": "A1g", "kinetic_energy_and_motion": "Ga 100%"}], "optical_modes_by_where_symmetry_allows_them": {"Raman": "A1g + E1g + 3E2g", "infrared": "A2u + 2E1u", "neither Raman nor infrared": "A2g + 2B1g + B1u + B2u + E2u"}}, "ground_state": {"method": "r²SCAN", "program": "our DFT code", "energy_above_hull_meV_per_atom": 0, "magnetic_order_without_4f_moments": "none"}, "notes_on_the_results": {"notes": ["In r²SCAN the crystal has no gap, so any laser would be in resonance.", "A separate calculation of its harmonic spectrum, by frozen waves, found no imaginary mode at its own wavevectors."]}, "run_times": {"this_property": ["Our DFT code, r²SCAN DFPT Γ-point phonons with their ground state (8 atoms, 704 k-points): 5.8 min on 16 vCPUs (Intel Xeon)."]}}